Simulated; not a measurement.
{"film": "amorphous InGaZnO₄", "defect": "one H in an oxygen vacancy", "method": "Plane-wave PAW DFT in VASP 6.6.1, with the potentials In_d, Ga_d_GW, Zn, O and H, at 450 eV, in a periodic amorphous cell of about 72 metal atoms, made self-consistent at the one k-point (¼, ¼, ¼). Each run begins with a rough one in PBEsol, which in a charged cell gives a BRMIX warning, as it starts from neutral atoms. Every run is a single point at a structure that r²SCAN relaxed in our DFT code, in a cell that a learned potential had quenched. A defect's structure is a minimum from a search about one site. It needn't be the lowest there, nor its charge the stable one. The cell has one defect for about 100 O, and a uniform background cancels any charge. Its O are matched to the perfect film's by the least movement, which also names any vacant site, and a distance from the defect is from the nearest of that site and its H. r²SCAN and LAK are meta-GGAs, and HSE06 is a screened hybrid. A quadrupole coupling, as NMR sees it, is C_Q = eQV_zz/h, where V_zz is the largest principal value in size of the electric field gradient at the nucleus, with the atoms at rest and no spin. η is that tensor's asymmetry, from 0 to 1, and near 1 the sign of C_Q means little. Q is 2.85783 for ²H, −25.58 for ¹⁷O, 772 for ¹¹⁵In, 107 for ⁷¹Ga and 122 for ⁶⁷Zn, in mb (Pyykkö, Mol. Phys. 116, 1328, 2018), the last good to 8%. The cores are frozen, so their polarisation is left out. The atoms described are any H, any hydroxyl's O, the nearest metal to any H on metal and, where electrons are trapped, the nearby metal or pair of metals whose spheres gain most s electrons in r²SCAN. Beside an H, those must also match the metals that hold the electrons in our DFT code. If that leaves no O or no metal, the most changed one is added, which is that within 4 Å whose 1s level the defect moves most, up or down. In, Ga and Zn count as bonded to O within 2.65, 2.35 and 2.5 Å, and to H within 2.45, 2.2 and 2.25, and H to O within 1.3.", "film's_making": "The film is modelled by 8 cubic, periodic and stoichiometric cells of 168 atoms, with no surface and no hydrogen of their own. A learned potential cooled each from a melt, at 10 K/ps from 1,900 to 700 K, at no pressure. r²SCAN relaxed the cells to zero pressure, though a cube keeps a shear stress of about 1 GPa, and aged them: it put a vacancy (neutral, and +2) or a proton at each O, or a hydride beside each metal atom, relaxed, undid that and relaxed again, and kept any form that was over 0.04 eV lower with no O–O or metal–metal bond. A wider search can still find lower ones. A sputtered or ALD film isn't made so, and its structure may differ.", "known_errors": "Against PySCF's r²SCAN with all electrons in 11 small molecules, the gradients at In, Ga and Zn were on average 10 to 12% too small with the usual potentials, and 2 to 4% with semicore ones, which free the next s and p shells. With either they were about 4% too small at O, and 3% too large at H. In four cells of amorphous InGaZnO₄, semicore potentials raised In's by 10%, Ga's by 9% and Zn's by 4%. No value here is corrected for that. In five defects' cells with the usual potentials, a cutoff of 600 eV or four k-points moved an element's in r²SCAN by under 1% on average. No larger cell was tried, and no second code has repeated a film.", "lab_check": "Against seven measured couplings of Zn, Ga and O in crystalline oxides and hydroxides, r²SCAN's median miss was 20%, which misses our bar of 15%, LAK's 20% and HSE06's 18%. r²SCAN's were 20 to 26% too small at three Ga, 43% at the one Zn, and up to 17% too large at three O. With semicore potentials, which we tried afterwards, its median miss was 18%. We found none at In or H, or in a film.", "series": "Quadrupole couplings: single H atoms in oxygen vacancies in amorphous InGaZnO₄", "cell": {"name": "cell 1, site 97, from a later search", "atoms_with_no_defect": "In24 Ga24 Zn24 O96", "side_Å": 12.93, "film's_density_g/cm³": 5.84}, "charge": "−1", "hydrogen_is": "H on metal", "metals_about_the_vacant_site_in_the_perfect_film": "InGa2Zn", "atoms_within_4_Å_of_the_defect_or_described_below,_by_their_numbers_in_this_cell,_xyz_in_Å": "the vacant site: 0.12 0.64 -0.79; H 167: 0.00 0.00 0.00; Ga 30: 1.23 0.95 -1.82; Ga 32: 0.73 -1.06 0.89; Zn 66: -0.65 2.12 -0.41; In 6: -1.33 -0.19 -2.53; O 74: 2.55 0.94 -0.43; O 104: 0.80 -0.68 -2.83; O 152: -1.94 1.46 0.98; O 134: 1.49 0.06 2.19; O 146: -0.57 -2.06 1.69; O 128: 1.85 -2.04 -0.21; Ga 45: 1.97 1.58 1.21; O 103: -1.07 -2.08 -1.54; O 90: 1.02 3.04 0.62; Zn 57: 0.83 -2.55 -1.76; O 141: -3.15 0.34 -1.62; In 1: -1.80 -2.89 0.19; Ga 28: -3.39 0.55 0.26; O 80: 2.51 1.51 -3.15; O 148: -1.73 3.58 -1.13; O 142: -1.31 1.40 -3.92; O 164: -3.49 -1.42 0.36; O 149: 1.14 4.13 -2.20", "about_this_form": ["A wider search in r²SCAN has since found a lower form at this site and charge.", "In r²SCAN this form's highest filled level lies over the conduction edge or within 0.3 eV of it, so in a larger cell the band may take its electrons.", "The perfect film here is a lower form of the cell, to which the search for this defect led.", "Its H is bonded as at charge +1, and metals nearby trap the two further electrons. Except in Ga-rich films with no In, such forms nearly always lie over their site's form at +1 in HSE06, even with the Fermi level at the conduction edge."], "nuclei": [{"nucleus": "²H of atom 167", "is": "an H on metal", "neighbours_(and_how_many_O_each_metal_has)": "Ga at 1.56 Å (3 O); nearest O at 2.62 and 2.65 Å", "C_Q_MHz": {"r²SCAN": 0.076, "LAK": 0.079, "HSE06": 0.077}, "η": {"r²SCAN": 0.04, "LAK": 0.04, "HSE06": 0.04}}, {"nucleus": "¹⁷O of atom 128", "is": "the most changed O within 4 Å", "neighbours_(and_how_many_O_each_metal_has)": "Ga at 1.86 Å (3 O), Ga at 1.88 Å (5 O), Zn at 1.92 Å (5 O)", "from_the_defect_Å": 2.76, "in_the_perfect_film": "Ga at 1.91 Å (4 O), Ga at 1.97 Å (5 O), Zn at 2.02 Å (5 O), Ga at 2.04 Å (6 O)", "moved_from_there_Å": 0.73, "in_the_perfect_film_in_r²SCAN": {"C_Q_MHz": -3.02, "η": 0.49}, "C_Q_MHz": {"r²SCAN": 4.88, "LAK": 4.54, "HSE06": 5.07}, "η": {"r²SCAN": 0.73, "LAK": 0.76, "HSE06": 0.73}}, {"nucleus": "⁷¹Ga of atom 32", "is": "the nearest metal to an H on metal", "neighbours": "O at 1.83, 1.86 and 1.88 Å; H at 1.56 Å; nearest metal Ga at 2.93 Å", "from_the_defect_Å": 1.56, "in_the_perfect_film": "O at 1.80, 1.86, 1.91 and 1.92 Å; nearest metal Ga at 2.93 Å", "moved_from_there_Å": 0.61, "in_the_perfect_film_in_r²SCAN": {"C_Q_MHz": -19.8, "η": 0.62}, "C_Q_MHz": {"r²SCAN": -11.5, "LAK": 11.6, "HSE06": 11.7}, "η": {"r²SCAN": 0.99, "LAK": 1.0, "HSE06": 0.99}}, {"nucleus": "⁷¹Ga of atom 30", "is": "a metal with a share of the trapped electrons", "neighbours": "O at 1.92, 1.93 and 1.97 Å; nearest metal Zn at 2.63 Å", "from_the_defect_Å": 1.55, "in_the_perfect_film": "O at 1.90, 1.92, 1.93, 2.04, 2.11 and 2.21 Å; nearest metal Ga at 2.93 Å", "moved_from_there_Å": 1.0, "s_electrons_gained_in_r²SCAN": 0.19, "in_the_perfect_film_in_r²SCAN": {"C_Q_MHz": 25.0, "η": 0.53}, "C_Q_MHz": {"r²SCAN": 21.7, "LAK": 22.6, "HSE06": 22.5}, "η": {"r²SCAN": 0.74, "LAK": 0.84, "HSE06": 0.8}}], "other_atoms_within_4_Å": {"columns": "the atom (and its neighbours), its distance from the defect in Å, C_Q in MHz in the perfect film in r²SCAN, the same here in r²SCAN, LAK and HSE06, and η here in r²SCAN", "rows": ["Zn 66 (3 O, was 4 O) 1.71 20.0 20.3 21.0 20.7 0.27", "In 6 (5 O, was 6 O) 2.41 227 266 261 279 0.05", "O 74 (Ga3) 2.48 4.98 5.16 4.90 5.30 0.13", "O 104 (In2GaZn) 2.52 4.19 -4.01 -3.80 -4.11 0.93", "O 152 (InGaZn) 2.62 4.62 5.39 5.04 5.61 0.17", "O 134 (InGa2) 2.65 5.28 4.63 4.35 4.82 0.49", "O 146 (InGaZn) 2.73 5.26 5.27 4.85 5.47 0.44", "Ga 45 (4 O) 2.80 12.8 -13.2 -13.2 -13.8 0.78", "O 103 (In2Zn) 2.80 4.03 4.75 4.44 4.94 0.54", "O 90 (InGaZn2) 2.92 2.60 -2.17 -2.10 -2.29 0.95", "Zn 57 (5 O) 3.21 -10.3 16.5 16.9 17.1 0.82", "O 141 (In3Ga) 3.38 2.27 2.80 2.63 2.91 0.56", "In 1 (5 O) 3.41 304 274 271 287 0.52", "Ga 28 (5 O) 3.44 -14.7 -14.7 -14.7 -15.3 0.93", "O 80 (InGa2) 3.47 5.06 4.42 4.21 4.57 0.49", "O 148 (InGaZn) 3.49 5.46 5.42 5.07 5.64 0.45", "O 142 (InGaZn) 3.53 5.35 5.56 5.23 5.78 0.25", "O 164 (In2GaZn) 3.78 -3.56 -3.70 -3.53 -3.82 0.11", "O 149 (InGa2) 3.89 5.80 5.71 5.43 5.90 0.24"]}, "run_times": ["r²SCAN ground state, with core levels and field gradients, in VASP, 2 runs (168 atoms): 633 to 704 s each on 16 vCPUs (AMD EPYC, Intel Xeon).", "LAK ground state, with core levels and field gradients, in VASP (168 atoms): 825 s on 16 vCPUs (Intel Xeon).", "HSE06 ground state, with core levels and field gradients, in VASP (168 atoms): 2,901 s on 16 vCPUs (Intel Xeon)."]}